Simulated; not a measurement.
{"formula": "HoNiBi", "space_group": "F-43m", "property": "elastic stiffness", "method": {"name": "r²SCAN, from the stresses under strains of about 1% with the atoms relaxed, at 0 K", "program": "our DFT code", "known_error": "In our tests of r²SCAN on semiconductors and insulators without moments, the bulk modulus was typically 6% from the measured one (167 crystals), and the shear modulus 4%, mostly too high (57)."}, "notes": ["The constants are the independent ones, in Voigt's notation.", "The first three moduli are a polycrystal's, as Hill's means of Reuss's and Voigt's bounds, and they give the sound speeds and the Debye temperature. The hydrostatic bulk modulus is a single crystal's, in the limit of zero pressure. The minimum conductivity is Cahill's estimate of what vibrations alone would carry in the same solid fully disordered, at high temperature, and isn't the crystal's.", "An elastically stable crystal can still have unstable vibrations.", "With 4f held in the core, any softening from those electrons' order or their response to a strain is left out. In our tests on 19 such crystals of trivalent lanthanides, eight of them elements, the bulk modulus was typically 4% from the measured one.", "The values leave out spin–orbit coupling.", "The remaining notes are on the crystal's structure and ground state.", "Ho is calculated as trivalent, with its 4f electrons held in the core, so their moment and levels are left out. Its PAW file is pslibrary's, regenerated with an added f projector that was set by agreement with VASP.", "Without spin–orbit coupling, the gap in r²SCAN of a compound of Pb, Bi or Po can be far wider than the real one, as it is in PbTe and Bi₂Te₃.", "The ground state's values with spin–orbit coupling are our DFT code's without it, plus the changes that VASP finds in r²SCAN, since our DFT code can't add it with our PAW files that hold 4f electrons in the core."], "caution": "The crystal's structure or ground state is in some doubt; see the notes after the results.", "structure": {"cell": {"a": 6.407}, "sites": [["Ho", "4a", 0, 0, 0], ["Ni", "4c", 0.25, 0.25, 0.25], ["Bi", "4b", 0.5, 0.5, 0.5]], "relaxed_in": "r²SCAN", "starting_structure": "a calculated one from the Materials Project"}, "values": {"bulk_modulus_GPa": 91.0, "shear_modulus_GPa": 57.0, "young_modulus_GPa": 141, "poisson_ratio": 0.24, "elastically_stable": true, "elastic_constants_GPa": {"C11": 187, "C12": 43.0, "C44": 48.7}, "density_g_per_cm3": 10.9, "hydrostatic_bulk_modulus_GPa": 91.0, "bulk_modulus_bounds_GPa": [91.0, 91.0], "shear_modulus_bounds_GPa": [55.9, 58.1], "universal_anisotropy_index": 0.19, "bulk_over_shear_modulus": 1.6, "young_moduli_along_x_y_z_GPa": [171, 171, 171], "linear_compressibilities_along_x_y_z_per_TPa": [3.66, 3.66, 3.66], "longitudinal_sound_speed_km_per_s": 3.91, "transverse_sound_speed_km_per_s": 2.28, "mean_sound_speed_km_per_s": 2.53, "debye_temperature_K": 269, "minimum_lattice_thermal_conductivity_W_per_m_K": 0.6}, "ground_state": {"method": "r²SCAN", "program": "our DFT code", "energy_above_hull_meV_per_atom": 0, "magnetic_order_without_4f_moments": "none"}, "notes_on_the_results": {"notes": ["The remaining notes are on the crystal's structure and ground state.", "The ground state's band edges weren't searched for again with spin–orbit coupling, so its gap with that may be too wide."]}, "run_times": {"this_property": ["Our DFT code, r²SCAN relaxation in a fixed cell for the elastic constants, 2 runs (3 atoms, 16×16×16 k-mesh, 5 steps): 67 to 69 s each on 16 vCPUs (AMD EPYC)."]}}